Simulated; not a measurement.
{"material": "amorphous Bi₅₈W₁₈Nb₁₂Ta₁₂ oxide", "family": "optical oxide films and glasses", "design": {"base": "Bi", "second": "Ta", "second_percent": 12, "third": "Nb", "third_percent": 12, "fourth": "W", "fourth_percent": 18}, "nominal_atomic_percent": {"Bi": 19.27, "Nb": 3.99, "O": 66.78, "Ta": 3.99, "W": 5.98}, "method": "The learned potential PET-MAD-S 1.6 cooled 6 melts of about 100 atoms (starting temperature 3500 to 3900 K) at 76 to 86 K/ps, with its pressure corrected to DFT's, to 45% of their starting temperature, and then to 300 K in a few ps. r²SCAN+rVV10 then relaxed each glass's atoms and volume at 0 K. Springs kept the hot anions from pairing. So fast a quench leaves more disorder than a real glass has, and the composition may really crystallise or unmix. VASP then calculated the cells in r²SCAN+rVV10 at one k-point, without spin. A learned potential proposes how the ions follow a strain or a field, and directions in which it slides are pinned. That can leave one cell's modulus a fifth too high. The moduli are Voigt's averages, an upper bound. Neighbours are counted within 1.32 times the cation's usual distance to its three nearest anions, and their means are over the cations. The mean bond length averages each kind of bond's median. The formation energy is from the elements' crystals and molecules, with no correction. The electrons' responses are plain r²SCAN's. The spectrum is of independent electrons on a finer mesh, with the empty bands raised by HSE06's shift. Tauc's line is fitted where α is 30,000 to 200,000 per cm, and no gap is given where it ends well below the cells' lowest transitions. The index is at 633 nm, from ε∞ in a finite field, with that spectrum's dispersion.", "check_against_measurements": {"summary": "Against measurements on dense films and bulk glasses of oxides and oxynitrides, this method's mean error, and its root-mean-square error in a change, were: density 1% low and 5% (45 cases); Young's modulus 18% low and 21% (29 cases); index 1% high and 3% (34 cases); dielectric constant κ 3% low and 37% (76 cases); Tauc gap 13% low and 23% (31 cases, and 1 with no value). Over amorphous materials of all sorts, they were 1% high and 2% for 50 bond lengths, and 1% high and 13% for 53 coordination numbers. No formation energy or thermal conductivity was compared.", "properties": {"density": {"bar": "met", "least_change_taken_as_resolved": "12%"}, "Young's modulus": {"bar": "missed, with an error in a change of 21% (23% among films), against a bar of 11% and 64% for predicting no change", "least_change_taken_as_resolved": "26%"}, "refractive index": {"bar": "missed, with an error in a change of 4.1% among films, against a bar of 3.5% and 19% for predicting no change", "least_change_taken_as_resolved": "7%"}, "dielectric constant κ": {"bar": "missed, with an error in a change of 37% (45% among films), against a bar of 15% and 90% for predicting no change", "least_change_taken_as_resolved": "57%"}, "Tauc gap": {"bar": "missed, with an error in a change of 23%, against a bar of 9% and 39% for predicting no change", "least_change_taken_as_resolved": "26%"}, "mean bond length": {"bar": "missed, with an error in a change of 2.7% among films, against a bar of 2% and 22% for predicting no change", "least_change_taken_as_resolved": "4%"}, "mean coordination number": {"bar": "missed, with an error in a change of 13% (15% among films), against a bar of 10% and 69% for predicting no change", "least_change_taken_as_resolved": "17%"}}}, "density_g_per_cm3": {"mean": 7.515, "standard_error": 0.134, "cells": 5}, "youngs_modulus_gpa": {"mean": 54.958, "standard_error": 0.888, "cells": 4}, "mean_coordination": {"mean": 5.608, "standard_error": 0.044, "cells": 5}, "mean_bond_length_angstrom": {"mean": 2.156, "standard_error": 0.008, "cells": 5}, "formation_energy_ev_per_atom": {"mean": -2.04, "standard_error": 0.012, "cells": 5}, "neighbours": {"Bi": {"O": {"number": 5.802, "median_distance_angstrom": 2.318}}, "Nb": {"O": {"number": 5.65, "median_distance_angstrom": 1.976}}, "O": {"Bi": {"number": 1.668, "median_distance_angstrom": 2.318}, "Nb": {"number": 0.338, "median_distance_angstrom": 1.976}, "Ta": {"number": 0.344, "median_distance_angstrom": 1.965}, "W": {"number": 0.437, "median_distance_angstrom": 1.826}}, "Ta": {"O": {"number": 5.75, "median_distance_angstrom": 1.965}}, "W": {"O": {"number": 4.867, "median_distance_angstrom": 1.826}}}, "notes_on_the_results": {"remarks": ["Cell 2 gave no response to a field. The electrons didn't reach self-consistency.", "Cell 2 gave no elastic constants. They came out unstable, which this method's noise can cause.", "Cell 3 gave no response to a field. The electrons didn't reach self-consistency.", "Cell 4 gave no response to a field. Its Born charges missed their sum rule by over 0.1 e an atom, as a stalled run's can, and it is left out.", "Cell 6 gave no relaxation. The relaxation stalled.", "HSE06's highest filled and lowest empty levels at Γ, which may be a defect's, lie 3.37, 3.83, 3.48, 3.55 eV apart in the cells. It puts the six levels on each side of the gap 0.82 eV further apart, on average, than r²SCAN does."]}, "run_times": ["melt and quench on the learned potential PET-MAD-S 1.6 (with VASP's single points, to correct its pressure), 6 runs (97 to 102 atoms): 7,052 to 8,454 s each on 4 vCPUs (AMD EPYC).", "r²SCAN+rVV10 relaxation in VASP, 6 runs (97 to 102 atoms): 457 to 2,827 s each on 16 vCPUs (AMD EPYC, Intel Xeon).", "r²SCAN response to a field in VASP, 2 runs (102 atoms): 2,267 to 8,004 s each on 16 vCPUs (AMD EPYC).", "r²SCAN response to a field in VASP (again, by damped steps, as the Born charges had missed their sum rule) (102 atoms): 5,253 s on 16 vCPUs (AMD EPYC).", "r²SCAN+rVV10 force constants in VASP (102 atoms): 822 s on 16 vCPUs (AMD EPYC).", "r²SCAN+rVV10 elastic constants in VASP, 4 runs (97 to 102 atoms): 723 to 1,968 s each on 16 vCPUs (AMD EPYC, Intel Xeon).", "HSE06 levels in VASP, 4 runs (97 to 102 atoms): 267 to 430 s each on 16 vCPUs (AMD EPYC, Intel Xeon).", "r²SCAN optical spectrum in VASP, 4 runs (97 to 102 atoms): 733 to 1,125 s each on 16 vCPUs (AMD EPYC).", "r²SCAN response to a field in VASP, with no result, 2 runs: 6,127 to 8,034 s each on 16 vCPUs (AMD EPYC).", "r²SCAN+rVV10 elastic constants in VASP, with no result: 1,253 s on 16 vCPUs (AMD EPYC).", "r²SCAN response to a field in VASP (again, by damped steps, as the Born charges had missed their sum rule), with no result: 4,480 s on 16 vCPUs (AMD EPYC)."]}